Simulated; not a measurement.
{"formula": "K2PdP2S6", "space_group": "Pnma", "property": "Bader charges", "method": {"name": "r²SCAN+rVV10, with Bader's analysis of the density", "program": "our DFT code", "known_error": "In our tests on over 100 crystals, our DFT code's and VASP's mean charges of an element differed by 0.01 e in the median, and by about 0.3 e at most, in perchlorates, where our DFT code's match a calculation with all the electrons."}, "notes": ["Sites are numbered by element in the order of the structure's list, and are given only where an element's atoms differ by 0.05 e or more.", "A Bader charge is not an oxidation state: in a salt it's usually smaller, and in an alloy it also counts how the atoms share the space.", "Our own script averages the atoms' charges, and gives any maximum of the density on a bond between two like atoms of a non-metal or metalloid to those atoms.", "The remaining notes are on the crystal's structure and ground state.", "The gap in r²SCAN+rVV10 is typically 20 to 30% too narrow, by our tests."], "values": {"mean_charges_e": {"K": 0.85, "Pd": 0.32, "P": 1.44, "S": -0.82}, "charges_of_unlike_sites_e": {"S1": -0.53, "S2": -0.99, "S3": -0.7, "S4": -1.0}, "mean_basin_volumes_Å3": {"K": 22.2, "Pd": 19.7, "P": 10.6, "S": 31.2}}, "structure": {"cell": {"a": 15.421, "b": 7.02, "c": 10.082}, "sites": [["K", "4c", 0.1212, 0.25, 0.4358], ["K", "4c", 0.1811, 0.25, 0.9185], ["Pd", "4a", 0, 0, 0], ["P", "4c", 0.3285, 0.25, 0.6546], ["P", "4c", 0.4435, 0.25, 0.7853], ["S", "4c", 0.4005, 0.25, 0.4739], ["S", "4c", 0.4093, 0.25, 0.9736], ["S", "8d", 0.009, 0.0076, 0.7673], ["S", "8d", 0.2371, 0.5088, 0.1726]], "relaxed_in": "r²SCAN+rVV10", "starting_structure": "a calculated one from the Materials Project"}, "ground_state": {"method": "r²SCAN+rVV10", "program": "our DFT code", "energy_above_hull_meV_per_atom": 0, "magnetic_order": "none"}, "run_times": {"this_property": ["Our DFT code, r²SCAN+rVV10 single point with Bader charges (44 atoms, 36 k-points): 40 s on 16 vCPUs (AMD EPYC)."]}}